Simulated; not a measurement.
{"formula": "BaSe", "space_group": "Fm-3m", "property": "the optical frequencies, with the atoms that move in each", "method": {"name": "lattice dynamics at Γ, starting from the crystal as relaxed in r²SCANh", "program": "our DFT code", "run_in": "r²SCANh", "as_run": ["Our DFT code calculated the vibrations at Γ by perturbation theory in r²SCANh, for the relaxed crystal."], "in_general": "The harmonic frequencies at the zone centre of the primitive cell are calculated in the ground state's own method and magnetic order, for a metal or an insulator. They leave out the longitudinal shift, anharmonicity and the rest of the zone, so they can't show that a crystal is stable. Against 15 or more crystals' measurements, r²SCAN's and HSE06's highest frequency was typically 2 or 3% off, more if soft. Our DFT code gives the force constants, or VASP the forces on displaced atoms, from which our own scripts take them. The scripts impose the crystal's symmetry and the acoustic sum rule, and find the modes."}, "notes": ["Our DFT code calculated the vibrations at Γ by perturbation theory in r²SCANh, for the relaxed crystal."], "structure": {"cell": {"a": 6.644}, "sites": [["Ba", "4a", 0, 0, 0], ["Se", "4b", 0.5, 0.5, 0.5]], "relaxed_in": "r²SCANh", "starting_structure": "a measured one from the Crystallography Open Database"}, "values": {"lowest_optical_vibration_at_Γ_in_cm⁻¹": 108, "highest_vibration_at_Γ_without_the_longitudinal_shift_in_cm⁻¹": 108}, "notes_on_the_results": {"notes": ["Optical vibrations at Γ in cm⁻¹: 108 (×3). Its kinetic energy is 63% Se and 37% Ba. In a polar crystal these are the transverse frequencies.", "Each element's frequency in cm⁻¹, if one of its atoms moved in every primitive cell, all in step, with the other atoms held, as a root mean square over sites and directions: Ba 65 and Se 86. The root mean square of all the frequencies at Γ, with the three acoustic ones as zero, is 76 cm⁻¹."]}, "run_times": {"this_calculation": ["Our DFT code, r²SCANh DFPT Γ-point phonons with their ground state (2 atoms, 6×6×6 k-mesh): 1.8 min on 16 vCPUs (Intel Xeon)."]}}